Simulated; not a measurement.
{"formula": "C17H12FNO3", "space_group": "P2_1", "property": "spin–orbit splittings at the band edges", "method": {"name": "r²SCAN with spin–orbit coupling", "program": "dft", "known_error": "In our tests on 11 semiconductors with no atom heavier than tellurium, r²SCAN's split-off energies were typically 5% under the measured ones (in Carrier and Wei, arXiv:cond-mat/0403409), while its gaps are usually too narrow, and its spin splittings have had only one test against measurement (Sakano et al., arXiv:1205.3005)."}, "notes": ["The bands, and so the gap, were made self-consistent with spin–orbit coupling, with no atom moved.", "Coordinates of k are in the reciprocal axes of the conventional cell.", "The remaining notes are on the crystal's structure and ground state.", "In a crystal of molecules, the gap in r²SCAN+rVV10 was typically 35 to 45% narrower than by G₀W₀ in our tests."], "values": {"r²SCAN_gap_without_the_coupling_eV": 2.97, "r²SCAN_gap_with_the_coupling_eV": 2.97, "valence_top_at": "Γ", "conduction_bottom_at": "zone-boundary point k = (0.5, 0, 0)", "valence_spin_splitting_meV": 0, "valence_spin_splitting_coefficient_α_eV_Å": "under 0.05", "conduction_spin_splitting_meV": 0, "conduction_spin_splitting_coefficient_α_eV_Å": "under 0.05"}, "structure": {"cell": {"a": 3.678, "b": 19.624, "c": 8.827, "beta": 91.51}, "sites": [["C", "2a", 0.0282, 0, 0.3055], ["C", "2a", 0.0155, 0.5091, 0.8492], ["C", "2a", 0.0924, 0.957, 0.056], ["C", "2a", 0.1757, 0.9415, 0.3688], ["C", "2a", 0.242, 0.8968, 0.1149], ["C", "2a", 0.2065, 0.2739, 0.4621], ["C", "2a", 0.2195, 0.2046, 0.4209], ["C", "2a", 0.282, 0.8899, 0.2721], ["C", "2a", 0.3362, 0.7732, 0.0652], ["C", "2a", 0.3537, 0.8415, 0.0131], ["C", "2a", 0.3112, 0.3239, 0.3637], ["C", "2a", 0.3363, 0.1863, 0.2803], ["C", "2a", 0.4369, 0.7225, 0.9696], ["C", "2a", 0.4081, 0.0334, 0.7127], ["C", "2a", 0.4351, 0.3071, 0.2182], ["C", "2a", 0.4434, 0.2367, 0.1771], ["C", "2a", 0.4472, 0.1318, 0.8604], ["H", "2a", 0.0523, 0.9616, 0.9347], ["H", "2a", 0.1392, 0.5553, 0.8935], ["H", "2a", 0.1098, 0.2874, 0.5732], ["H", "2a", 0.1358, 0.1663, 0.5008], ["H", "2a", 0.2059, 0.9364, 0.4907], ["H", "2a", 0.1143, 0.039, 0.7062], ["H", "2a", 0.2319, 0.7609, 0.1751], ["H", "2a", 0.2985, 0.3774, 0.3943], ["H", "2a", 0.405, 0.8445, 0.3205], ["H", "2a", 0.3481, 0.1332, 0.2474], ["H", "2a", 0.4739, 0.5549, 0.3887], ["H", "2a", 0.4829, 0.9801, 0.729], ["O", "2a", 0.2496, 0.1635, 0.7757], ["O", "2a", 0.4024, 0.6543, 0.0072], ["O", "2a", 0.4476, 0.5676, 0.1542], ["N", "2a", 0.4623, 0.8579, 0.876], ["F", "2a", 0.0816, 0.5503, 0.601]], "relaxed_in": "r²SCAN+rVV10", "starting_structure": "a measured one from the Crystallography Open Database"}, "ground_state": {"method": "r²SCAN+rVV10", "program": "dft", "energy_above_hull_meV_per_atom": 254, "magnetic_order": "none"}, "notes_on_the_results": {"notes": ["Without the coupling, neither edge is a threefold level that lies clear of the other bands, so no split-off energy is given.", "Spins at the valence edge: the band's two branches lie within 1 meV of each other. Near Γ they have no splitting that is linear in k, or one with a coefficient under 0.05 eV Å.", "Spins at the conduction edge: the band's two branches lie within 1 meV of each other. Near the zone-boundary point k = (0.5, 0, 0) they have no splitting that is linear in k, or one with a coefficient under 0.05 eV Å.", "The remaining notes are on the crystal's structure and ground state.", "Its volume ends 7% smaller than in the measured structure from which it began. The calculation leaves out thermal and zero-point expansion."]}, "run_times": {"this_property": ["r²SCAN single point, 2 runs (68 atoms): 15 s (16 k-points) and 72 s (60 k-points) on 16 vCPUs (Intel Xeon).", "r²SCAN single point with band energies, 2 runs (68 atoms, 16 k-points): 33 s (bands at 10 k-points) and 40 s (bands at 40 k-points) on 16 vCPUs (Intel Xeon).", "r²SCAN+SOC single point with band energies (68 atoms, 16 k-points, with a search for the band edges over many further k-points): 97 s on 16 vCPUs (AMD EPYC).", "Together these used 69 vCPU-minutes."]}}